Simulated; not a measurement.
{"formula": "YB6", "space_group": "Pm-3m", "property": "sound speeds, the Debye temperature, and rough estimates of the thermal conductivity", "method": {"name": "Christoffel's equation for sound, starting from the crystal as relaxed in RPBE", "program": "dft", "run_in": "RPBE", "by_quantity": ["Debye temperature, longitudinal speed of sound, transverse speed of sound: RPBE, from the elastic constants"], "in_general": "The elastic constants, from strained cells in the ground state's own method, give the speeds and the Debye temperature. Cahill's model gives the conductivity of a glass, and Slack's formula a rough one for the crystal, with no scattering calculated and the anharmonicity guessed from Poisson's ratio. In our test on 51 measured crystals, with r²SCAN's elastic constants, Slack's was typically off by a factor of 2.6, either way. The ground state's own program gives the stresses. Our own scripts fit the elastic constants to them, and apply the published formulas."}, "structure": {"cell": {"a": 4.125}, "sites": [["Y", "1a", 0, 0, 0], ["B", "6f", 0.1989, 0.5, 0.5]], "relaxed_in": "RPBE", "starting_structure": "a calculated one from the Materials Project"}, "values": {"longitudinal_sound_speed_of_a_polycrystal_in_km/s": 8.54, "shear_sound_speed_of_a_polycrystal_in_km/s": 4.52, "Debye_mean_of_the_sound_speeds_in_km/s": 4.54, "highest_sound_speed_in_any_direction_in_km/s": 11.0, "lowest_sound_speed_in_any_direction_in_km/s": 2.94, "acoustic_impedance_of_a_polycrystal_in_MRayl": 31.1, "Debye_temperature_from_the_elastic_constants_in_K": 626, "least_lattice_thermal_conductivity_at_300_K_by_Cahill's_model_in_W/(m_K)": 1.51, "lattice_thermal_conductivity_at_300_K_by_Slack's_formula_in_W/(m_K)": null}, "notes_on_the_results": {"notes": ["Sound, from the elastic constants by the DFT code's RPBE: in a polycrystal 8.54 km/s lengthwise and 4.52 in shear, from a bulk modulus of 166 GPa, a shear modulus of 74.2 GPa and a density of 3.64 g/cm³. Its acoustic impedance is 31.1 MRayl.", "The three waves' speeds in km/s are 11.00, 2.94 and 2.94 along a. Over all directions they range from 2.94 to 11.00.", "Debye temperature: 626 K, from a mean speed of 4.54 km/s, which is over the single crystal's directions and weights the slowest waves most.", "Cahill's model gives 1.51 W/(m K) at 300 K for the conductivity that its lattice would have as a glass, which is roughly the least that it could have.", "In RPBE it is a metal, whose electrons carry and scatter heat, so Slack's estimate is left out."]}, "run_times": {"this_calculation": ["RPBE relaxation in a fixed cell for the elastic constants, 2 runs (7 atoms, 16×16×16 k-mesh, 5 steps): 10 to 11 s each on 16 vCPUs (AMD EPYC)."]}}